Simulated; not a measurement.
{"series": "On fluorides and fluorinated surfaces, SiHCl(CH₃)₂ hands one H to a metal atom, and leaves with one of the surface's halogen atoms", "what_changes": "the surface", "about": "These values are gathered from the members' own records, and the series may have further members that aren't given here. A pair of members is compared in the methods that have both. The methods disagree on it if two put it in opposite orders, each by more than any stated margin, and it's otherwise too close to tell if one is within that margin. Signs are counted likewise. A percentage is null where the mean size is within the margin. Agreement between methods doesn't show that they're right.", "quantities": [{"quantity": "the barrier from the lowest earlier minimum on the surface to the saddle, in eV", "methods_and_checks": [{"for": ["GaF₃(01-12) at its fivefold site", "HfF₄(100)", "InF₃(01-12)", "LaF₃(0001)", "LiF(100)", "MgF₂(110)", "ZnF₂(110)", "amorphous AlOF", "amorphous Al₂O₃ with 7.2 F per nm²", "amorphous HfF₄", "amorphous HfO₂ with 6.7 F per nm²", "fluorinated bixbyite In₂O₃(111), with 3.4 F per nm²", "fluorinated monoclinic HfO₂(-111), with 18.3 F per nm²", "fluorinated monoclinic ZrO₂(-111), with 18.0 F per nm²", "fluorinated wurtzite ZnO(10-10), with 11.9 F per nm²", "fluorinated α-Al₂O₃(0001), with 10.2 F per nm²", "fluorinated α-Al₂O₃(0001), with 15.3 F per nm²", "fluorinated β-Ga₂O₃(010), with 11.6 F per nm²", "α-AlF₃(01-12) at its fivefold site", "α-AlF₃(01-12) at its sixfold site", "α-AlF₃(01-12) with one added AlF₃ unit", "β-ZrF₄(100)"], "about": "A model of a step in thermal atomic layer etching. Materials and reagents are varied systematically, so this pair needn't be a known or workable etch. A star marks what is bound to the surface. Each gas is the one written molecule, though some would condense or form dimers, as those of Al and Ga do strongly. Plane-wave PAW DFT on slabs in the DFT code, with no zero-point terms. A learned potential proposed the structures, r²SCAN+rVV10 converged them, and any other method is a single point on those. This sort missed our check against the temperatures at which chlorosilanes begin to exchange Cl for F on fluoride powders, which tests only an order. Over 14 cases, the path's highest point over the free reagent in r²SCAN+rVV10 put 16 of 22 like pairs (73%) in the measured order, where the mark was 75% and chance gives 50%. No other reagent or sort of surface was tested. Si(CH₃)₄, which doesn't react, lay above SiCl₄ on 5 of the 5 fluorides that have both values, where the mark was 5 of 6. No single step's measured barrier was found. RPBE has no dispersion term, so can put a state that dispersion binds, as it does a large adsorbed molecule, far too high. The methods' agreement is therefore also counted without it. A search with twice the effort and another seed led DFT to a highest saddle or a product over 0.1 eV lower in 8 of 28 repeated cases (by up to 1.19 eV), and to another sort of outcome in 3. On bare oxides alone, it found a lower one in 4 of 7. "}, {"for": ["amorphous SiO₂ with 4.1 F per nm²", "α-cristobalite SiO₂(101) with 4.9 F per nm²"], "about": "A model of a step in thermal atomic layer etching. Materials and reagents are varied systematically, so this pair needn't be a known or workable etch. A star marks what is bound to the surface. Each gas is the one written molecule, though some would condense or form dimers, as those of Al and Ga do strongly. Plane-wave PAW DFT on slabs in the DFT code, with no zero-point terms. A learned potential proposed the structures, r²SCAN+rVV10 converged them, and any other method is a single point on those. This sort missed our check against the temperatures at which chlorosilanes begin to exchange Cl for F on fluoride powders, which tests only an order. Over 14 cases, the path's highest point over the free reagent in r²SCAN+rVV10 put 16 of 22 like pairs (73%) in the measured order, where the mark was 75% and chance gives 50%. No other reagent or sort of surface was tested. Si(CH₃)₄, which doesn't react, lay above SiCl₄ on 5 of the 5 fluorides that have both values, where the mark was 5 of 6. No single step's measured barrier was found. RPBE has no dispersion term, so can put a state that dispersion binds, as it does a large adsorbed molecule, far too high. The methods' agreement is therefore also counted without it. A value “on a cluster” is a hybrid's on the slab, corrected to the named method on a cluster that is cut from it, and so isn't independent of that hybrid's. A search with twice the effort and another seed led DFT to a highest saddle or a product over 0.1 eV lower in 8 of 28 repeated cases (by up to 1.19 eV), and to another sort of outcome in 3. On bare oxides alone, it found a lower one in 4 of 7. "}], "members": [{"member": "GaF₃(01-12) at its fivefold site", "note": "F* + SiHCl(CH₃)₂ → H* + SiFCl(CH₃)₂. Si goes to a terminal F that isn't bonded to that Ga atom. In r²SCAN+rVV10 this path's own products lie 0.6 eV above the saddle.", "r²SCAN+rVV10": 0.56, "HSE06-D3(BJ)": 0.57, "rev-vdW-DF2": 0.52, "RPBE": 0.6, "ωB97M-V": 0.53}, {"member": "HfF₄(100)", "note": "F* + SiHCl(CH₃)₂ → H* + SiFCl(CH₃)₂. Si goes to a terminal F of the same Hf atom. In r²SCAN+rVV10 this path's own products lie 0.8 eV above the saddle.", "r²SCAN+rVV10": 1.16, "HSE06-D3(BJ)": 1.1, "rev-vdW-DF2": 1.11, "RPBE": 0.92, "ωB97M-V": 1.23}, {"member": "InF₃(01-12)", "note": "F* + SiHCl(CH₃)₂ → H* + SiFCl(CH₃)₂. Si goes to a bridging F of the same In atom. In r²SCAN+rVV10 this path's own products lie 0.1 eV above the saddle. Other bonds changed too, so its value isn't this step's."}, {"member": "LaF₃(0001)", "note": "F* + SiHCl(CH₃)₂ → H* + SiFCl(CH₃)₂. Si goes to a bridging F of the same La atom. The Si–F bond is already made at the path's start, so its saddle is only a later part's, and an earlier one may lie higher. In r²SCAN+rVV10 this path's own products lie 0.5 eV above the saddle. Its own record lists a doubt. It counts from the gas bound at another site.", "r²SCAN+rVV10": 1.1, "HSE06-D3(BJ)": 1.05, "rev-vdW-DF2": 1.11, "RPBE": 1.12, "ωB97M-V": 1.09}, {"member": "LiF(100)", "note": "F* + SiHCl(CH₃)₂ → H* + SiFCl(CH₃)₂. Si goes to a bridging F of the same Li atom. A learned potential found a lower route with no saddle. The path also pulls the metal atom from its site. In r²SCAN+rVV10 this path's own products lie 0.7 eV above the saddle. DFT also followed a path whose top lies 1.33 eV lower. Its path's highest saddle is another motion's."}, {"member": "MgF₂(110)", "note": "F* + SiHCl(CH₃)₂ → H* + SiFCl(CH₃)₂. Si goes to a bridging F that isn't bonded to that Mg atom. In r²SCAN+rVV10 this path's own products lie 0.3 eV above the saddle. Once the gas had left, the ligand moved to another atom. Its own record lists a doubt. It counts from the gas bound at another site.", "r²SCAN+rVV10": 1.63, "HSE06-D3(BJ)": 1.64, "rev-vdW-DF2": 1.61, "RPBE": 1.75, "ωB97M-V": 1.57}, {"member": "ZnF₂(110)", "note": "F* + SiHCl(CH₃)₂ → H* + SiFCl(CH₃)₂. Si goes to a bridging F of the same Zn atom. In r²SCAN+rVV10 another proposed path, which wasn't followed, has a saddle 0.5 eV lower. Its own record lists a doubt. It counts from the gas bound at another site.", "r²SCAN+rVV10": 1.29, "HSE06-D3(BJ)": 1.35, "rev-vdW-DF2": 1.26, "RPBE": 1.54, "ωB97M-V": 1.27}, {"member": "amorphous AlOF", "note": "No reliable value was found."}, {"member": "amorphous Al₂O₃ with 7.2 F per nm²", "note": "F* + SiHCl(CH₃)₂ → H* + SiFCl(CH₃)₂. Si goes to a terminal F of the same Al atom. It's on the prepared surface, which can rebuild to a lower form. Its own record lists a doubt. It counts from the gas bound at another site.", "r²SCAN+rVV10": 1.18, "HSE06-D3(BJ)": 1.22, "rev-vdW-DF2": 1.16, "RPBE": 1.04, "ωB97M-V": 1.28}, {"member": "amorphous HfF₄", "note": "F* + SiHCl(CH₃)₂ → H* + SiFCl(CH₃)₂. Si goes to a terminal F of the same Hf atom. In r²SCAN+rVV10 this path's own products lie 0.5 eV above the saddle. Its own record lists a doubt.", "r²SCAN+rVV10": 1.23, "HSE06-D3(BJ)": 1.21, "rev-vdW-DF2": 1.22, "RPBE": 1.16, "ωB97M-V": 1.29}, {"member": "amorphous HfO₂ with 6.7 F per nm²", "note": "F* + SiHCl(CH₃)₂ → H* + SiFCl(CH₃)₂. Si goes to a terminal F of the same Hf atom. In r²SCAN+rVV10 this path's own products lie 0.3 eV above the saddle. No path was converged up to one of its minima, so a higher saddle may lie there. The whole face can rebuild to a lower form. Its starting surface lies 0.2 eV above its lowest form. Its own record lists a doubt. It counts from the gas bound at another site.", "r²SCAN+rVV10": 1.41, "HSE06-D3(BJ)": 1.55, "rev-vdW-DF2": 1.39, "RPBE": 1.02, "ωB97M-V": 1.5}, {"member": "amorphous SiO₂ with 4.1 F per nm²", "note": "F* + SiHCl(CH₃)₂ → H* + SiFCl(CH₃)₂. Si goes to a terminal F of the same Si atom. It's on the prepared surface, which can rebuild to a lower form. Its own record lists a doubt.", "r²SCAN+rVV10": 1.85, "CCSD(T) on a cluster": 2.06, "HSE06-D3(BJ)": 1.88, "rev-vdW-DF2": 1.75, "RPBE": 1.65, "ωB97M-V": 1.93}, {"member": "fluorinated bixbyite In₂O₃(111), with 3.4 F per nm²", "note": "F* + SiHCl(CH₃)₂ → H* + SiFCl(CH₃)₂. Si goes to a bridging F of the same In atom. No path was converged up to one of its minima, so a higher saddle may lie there. Its own record lists a doubt. It counts from the gas bound at another site. ", "r²SCAN+rVV10": 1.34, "HSE06-D3(BJ)": 1.32, "rev-vdW-DF2": 1.28, "RPBE": 1.39, "ωB97M-V": 1.37}, {"member": "fluorinated monoclinic HfO₂(-111), with 18.3 F per nm²", "note": "F* + SiHCl(CH₃)₂ → H* + SiFCl(CH₃)₂. Si goes to a terminal F of the same Hf atom. In r²SCAN+rVV10 this path's own products lie 0.3 eV above the saddle. It's on the prepared surface, which can rebuild to a lower form. Its own record lists a doubt.", "r²SCAN+rVV10": 1.13, "HSE06-D3(BJ)": 1.12, "rev-vdW-DF2": 1.09, "RPBE": 1.01, "ωB97M-V": 1.19}, {"member": "fluorinated monoclinic ZrO₂(-111), with 18.0 F per nm²", "note": "F* + SiHCl(CH₃)₂ → H* + SiFCl(CH₃)₂. Si goes to a terminal F of the same Zr atom. In r²SCAN+rVV10 this path's own products lie 0.3 eV above the saddle. It's on the prepared surface, which can rebuild to a lower form. Its own record lists a doubt.", "r²SCAN+rVV10": 1.07, "HSE06-D3(BJ)": 1.11, "rev-vdW-DF2": 1.06, "RPBE": 1.05, "ωB97M-V": 1.14}, {"member": "fluorinated wurtzite ZnO(10-10), with 11.9 F per nm²", "note": "F* + SiHCl(CH₃)₂ → H* + SiFCl(CH₃)₂. Si goes to a bridging F of the same Zn atom. It's on the prepared surface, which can rebuild to a lower form. Its own record lists a doubt.", "r²SCAN+rVV10": 0.6, "HSE06-D3(BJ)": 0.61, "rev-vdW-DF2": 0.59, "RPBE": 0.75, "ωB97M-V": 0.64}, {"member": "fluorinated α-Al₂O₃(0001), with 10.2 F per nm²", "note": "F* + SiHCl(CH₃)₂ → H* + SiFCl(CH₃)₂. Si goes to a terminal F of the same Al atom. It's on the prepared surface, which can rebuild to a lower form. Its own record lists a doubt.", "r²SCAN+rVV10": 0.98, "HSE06-D3(BJ)": 0.95, "rev-vdW-DF2": 0.94, "RPBE": 0.87, "ωB97M-V": 1.03}, {"member": "fluorinated α-Al₂O₃(0001), with 15.3 F per nm²", "note": "F* + SiHCl(CH₃)₂ → H* + SiFCl(CH₃)₂. Si goes to a bridging F of the same Al atom. Its own record lists a doubt.", "r²SCAN+rVV10": 3.0, "HSE06-D3(BJ)": 2.97, "rev-vdW-DF2": 2.97, "RPBE": 3.53, "ωB97M-V": 2.93}, {"member": "fluorinated β-Ga₂O₃(010), with 11.6 F per nm²", "note": "F* + SiHCl(CH₃)₂ → H* + SiFCl(CH₃)₂. Si goes to a bridging F of the same Ga atom. It's on the prepared surface, which can rebuild to a lower form.", "r²SCAN+rVV10": 0.52, "HSE06-D3(BJ)": 0.46, "rev-vdW-DF2": 0.49, "RPBE": 0.52, "ωB97M-V": 0.54}, {"member": "α-AlF₃(01-12) at its fivefold site", "note": "F* + SiHCl(CH₃)₂ → H* + SiFCl(CH₃)₂. Si goes to a terminal F that isn't bonded to that Al atom. In r²SCAN+rVV10 this path's own products lie 1.5 eV above the saddle. Its own record lists a doubt.", "r²SCAN+rVV10": 0.81, "HSE06-D3(BJ)": 0.82, "rev-vdW-DF2": 0.78, "RPBE": 0.86, "ωB97M-V": 0.81}, {"member": "α-AlF₃(01-12) at its sixfold site", "note": "F* + SiHCl(CH₃)₂ → H* + SiFCl(CH₃)₂. Si goes to a terminal F of the same Al atom. The path starts after a move of one of the surface's F, whose barrier is unknown. In r²SCAN+rVV10 this path's own products lie 0.6 eV above the saddle. Its own record lists a doubt. It counts from the gas bound at another site.", "r²SCAN+rVV10": 1.02, "HSE06-D3(BJ)": 1.01, "rev-vdW-DF2": 0.94, "RPBE": 0.93, "ωB97M-V": 1.07}, {"member": "α-AlF₃(01-12) with one added AlF₃ unit", "note": "No reliable value was found."}, {"member": "α-cristobalite SiO₂(101) with 4.9 F per nm²", "note": "F* + SiHCl(CH₃)₂ → H* + SiFCl(CH₃)₂. Si goes to a terminal F of the same Si atom.", "r²SCAN+rVV10": 1.75, "CCSD(T) on a cluster": 1.99, "HSE06-D3(BJ)": 1.79, "rev-vdW-DF2": 1.68, "RPBE": 1.79, "ωB97M-V": 1.83}, {"member": "β-ZrF₄(100)", "note": "F* + SiHCl(CH₃)₂ → H* + SiFCl(CH₃)₂. Si goes to a terminal F of the same Zr atom. In r²SCAN+rVV10 this path's own products lie 0.8 eV above the saddle. Its own record lists a doubt.", "r²SCAN+rVV10": 1.15, "HSE06-D3(BJ)": 1.1, "rev-vdW-DF2": 1.1, "RPBE": 0.9, "ωB97M-V": 1.25}], "agreement": {"margin": 0.03, "all methods but RPBE and CCSD(T) on a cluster": {"on_each_member's_sign": {"agree": 20, "disagree": 0}, "on_each_pair's_order": {"agree": 170, "disagree": 1, "too_close_to_tell": 19}}, "all methods": {"on_each_member's_sign": {"agree": 20, "disagree": 0}, "on_each_pair's_order": {"agree": 154, "disagree": 17, "too_close_to_tell": 19}}, "HSE06-D3(BJ) against r²SCAN+rVV10": {"on_each_member's_sign": {"agree": 20, "disagree": 0}, "on_each_pair's_order": {"agree": 178, "disagree": 0, "too_close_to_tell": 12}, "mean_difference": 0.0025, "mean_absolute_difference_as_percent_of_the_mean_size": 2.9, "mean_absolute_difference_in_changes_between_members_as_percent_of_their_mean_size": 9.5}, "rev-vdW-DF2 against r²SCAN+rVV10": {"on_each_member's_sign": {"agree": 20, "disagree": 0}, "on_each_pair's_order": {"agree": 177, "disagree": 0, "too_close_to_tell": 13}, "mean_difference": -0.0365, "mean_absolute_difference_as_percent_of_the_mean_size": 3.0, "mean_absolute_difference_in_changes_between_members_as_percent_of_their_mean_size": 5.3}, "ωB97M-V against r²SCAN+rVV10": {"on_each_member's_sign": {"agree": 20, "disagree": 0}, "on_each_pair's_order": {"agree": 177, "disagree": 0, "too_close_to_tell": 13}, "mean_difference": 0.0355, "mean_absolute_difference_as_percent_of_the_mean_size": 4.4, "mean_absolute_difference_in_changes_between_members_as_percent_of_their_mean_size": 10.5}, "RPBE against r²SCAN+rVV10": {"on_each_member's_sign": {"agree": 20, "disagree": 0}, "on_each_pair's_order": {"agree": 161, "disagree": 13, "too_close_to_tell": 16}, "mean_difference": -0.019, "mean_absolute_difference_as_percent_of_the_mean_size": 11.6, "mean_absolute_difference_in_changes_between_members_as_percent_of_their_mean_size": 38.9}, "CCSD(T) on a cluster against r²SCAN+rVV10": {"on_each_member's_sign": {"agree": 2, "disagree": 0}, "on_each_pair's_order": {"agree": 1, "disagree": 0}, "mean_difference": 0.225, "mean_absolute_difference_as_percent_of_the_mean_size": 12.5, "mean_absolute_difference_in_changes_between_members_as_percent_of_their_mean_size": 30.0}}}, {"quantity": "the largest rise on the whole way from the reactants to the products, any desorption included, in eV", "methods_and_checks": [{"for": ["GaF₃(01-12) at its fivefold site", "HfF₄(100)", "InF₃(01-12)", "LaF₃(0001)", "LiF(100)", "MgF₂(110)", "ZnF₂(110)", "amorphous AlOF", "amorphous Al₂O₃ with 7.2 F per nm²", "amorphous HfF₄", "amorphous HfO₂ with 6.7 F per nm²", "fluorinated bixbyite In₂O₃(111), with 3.4 F per nm²", "fluorinated monoclinic HfO₂(-111), with 18.3 F per nm²", "fluorinated monoclinic ZrO₂(-111), with 18.0 F per nm²", "fluorinated wurtzite ZnO(10-10), with 11.9 F per nm²", "fluorinated α-Al₂O₃(0001), with 10.2 F per nm²", "fluorinated α-Al₂O₃(0001), with 15.3 F per nm²", "fluorinated β-Ga₂O₃(010), with 11.6 F per nm²", "α-AlF₃(01-12) at its fivefold site", "α-AlF₃(01-12) at its sixfold site", "α-AlF₃(01-12) with one added AlF₃ unit", "β-ZrF₄(100)"], "about": "A model of a step in thermal atomic layer etching. Materials and reagents are varied systematically, so this pair needn't be a known or workable etch. A star marks what is bound to the surface. Each gas is the one written molecule, though some would condense or form dimers, as those of Al and Ga do strongly. Plane-wave PAW DFT on slabs in the DFT code, with no zero-point terms. A learned potential proposed the structures, r²SCAN+rVV10 converged them, and any other method is a single point on those. This sort missed our check against the temperatures at which chlorosilanes begin to exchange Cl for F on fluoride powders, which tests only an order. Over 14 cases, the path's highest point over the free reagent in r²SCAN+rVV10 put 16 of 22 like pairs (73%) in the measured order, where the mark was 75% and chance gives 50%. No other reagent or sort of surface was tested. Si(CH₃)₄, which doesn't react, lay above SiCl₄ on 5 of the 5 fluorides that have both values, where the mark was 5 of 6. No single step's measured barrier was found. RPBE has no dispersion term, so can put a state that dispersion binds, as it does a large adsorbed molecule, far too high. The methods' agreement is therefore also counted without it. A search with twice the effort and another seed led DFT to a highest saddle or a product over 0.1 eV lower in 8 of 28 repeated cases (by up to 1.19 eV), and to another sort of outcome in 3. On bare oxides alone, it found a lower one in 4 of 7. "}, {"for": ["amorphous SiO₂ with 4.1 F per nm²", "α-cristobalite SiO₂(101) with 4.9 F per nm²"], "about": "A model of a step in thermal atomic layer etching. Materials and reagents are varied systematically, so this pair needn't be a known or workable etch. A star marks what is bound to the surface. Each gas is the one written molecule, though some would condense or form dimers, as those of Al and Ga do strongly. Plane-wave PAW DFT on slabs in the DFT code, with no zero-point terms. A learned potential proposed the structures, r²SCAN+rVV10 converged them, and any other method is a single point on those. This sort missed our check against the temperatures at which chlorosilanes begin to exchange Cl for F on fluoride powders, which tests only an order. Over 14 cases, the path's highest point over the free reagent in r²SCAN+rVV10 put 16 of 22 like pairs (73%) in the measured order, where the mark was 75% and chance gives 50%. No other reagent or sort of surface was tested. Si(CH₃)₄, which doesn't react, lay above SiCl₄ on 5 of the 5 fluorides that have both values, where the mark was 5 of 6. No single step's measured barrier was found. RPBE has no dispersion term, so can put a state that dispersion binds, as it does a large adsorbed molecule, far too high. The methods' agreement is therefore also counted without it. A value “on a cluster” is a hybrid's on the slab, corrected to the named method on a cluster that is cut from it, and so isn't independent of that hybrid's. A search with twice the effort and another seed led DFT to a highest saddle or a product over 0.1 eV lower in 8 of 28 repeated cases (by up to 1.19 eV), and to another sort of outcome in 3. On bare oxides alone, it found a lower one in 4 of 7. "}], "members": [{"member": "GaF₃(01-12) at its fivefold site", "note": "F* + SiHCl(CH₃)₂ → H* + SiFCl(CH₃)₂. Si goes to a terminal F that isn't bonded to that Ga atom. In r²SCAN+rVV10 this path's own products lie 0.6 eV above the saddle.", "r²SCAN+rVV10": 1.34, "HSE06-D3(BJ)": 1.28, "rev-vdW-DF2": 1.11, "RPBE": 0.6, "ωB97M-V": 1.33}, {"member": "HfF₄(100)", "note": "F* + SiHCl(CH₃)₂ → H* + SiFCl(CH₃)₂. Si goes to a terminal F of the same Hf atom. In r²SCAN+rVV10 this path's own products lie 0.8 eV above the saddle. It runs up to products 0.1 eV above their lowest form.", "r²SCAN+rVV10": 1.96, "HSE06-D3(BJ)": 1.87, "rev-vdW-DF2": 1.77, "RPBE": 1.16, "ωB97M-V": 1.92}, {"member": "InF₃(01-12)", "note": "F* + SiHCl(CH₃)₂ → H* + SiFCl(CH₃)₂. Si goes to a bridging F of the same In atom. In r²SCAN+rVV10 this path's own products lie 0.1 eV above the saddle. Its rise runs up to a product that has a lower form."}, {"member": "LaF₃(0001)", "note": "F* + SiHCl(CH₃)₂ → H* + SiFCl(CH₃)₂. Si goes to a bridging F of the same La atom. The Si–F bond is already made at the path's start, so its saddle is only a later part's, and an earlier one may lie higher. In r²SCAN+rVV10 this path's own products lie 0.5 eV above the saddle. Its rise runs up to a product that has a lower form."}, {"member": "LiF(100)", "note": "F* + SiHCl(CH₃)₂ → H* + SiFCl(CH₃)₂. Si goes to a bridging F of the same Li atom. A learned potential found a lower route with no saddle. The path also pulls the metal atom from its site. In r²SCAN+rVV10 this path's own products lie 0.7 eV above the saddle. DFT also followed a path whose top lies 1.33 eV lower. Its path ends far above the lowest product."}, {"member": "MgF₂(110)", "note": "F* + SiHCl(CH₃)₂ → H* + SiFCl(CH₃)₂. Si goes to a bridging F that isn't bonded to that Mg atom. In r²SCAN+rVV10 this path's own products lie 0.3 eV above the saddle. Once the gas had left, the ligand moved to another atom. Its own record lists a doubt. It counts from the gas bound at another site.", "r²SCAN+rVV10": 1.97, "HSE06-D3(BJ)": 2.0, "rev-vdW-DF2": 1.78, "RPBE": 1.81, "ωB97M-V": 1.91}, {"member": "ZnF₂(110)", "note": "F* + SiHCl(CH₃)₂ → H* + SiFCl(CH₃)₂. Si goes to a bridging F of the same Zn atom. In r²SCAN+rVV10 another proposed path, which wasn't followed, has a saddle 0.5 eV lower. Its own record lists a doubt. It counts from the gas bound at another site.", "r²SCAN+rVV10": 1.29, "HSE06-D3(BJ)": 1.35, "rev-vdW-DF2": 1.26, "RPBE": 1.54, "ωB97M-V": 1.27}, {"member": "amorphous AlOF", "note": "No reliable value was found."}, {"member": "amorphous Al₂O₃ with 7.2 F per nm²", "note": "F* + SiHCl(CH₃)₂ → H* + SiFCl(CH₃)₂. Si goes to a terminal F of the same Al atom. It's on the prepared surface, which can rebuild to a lower form. Its own record lists a doubt. It counts from the gas bound at another site.", "r²SCAN+rVV10": 1.22, "HSE06-D3(BJ)": 1.31, "rev-vdW-DF2": 1.16, "RPBE": 1.04, "ωB97M-V": 1.28}, {"member": "amorphous HfF₄", "note": "F* + SiHCl(CH₃)₂ → H* + SiFCl(CH₃)₂. Si goes to a terminal F of the same Hf atom. In r²SCAN+rVV10 this path's own products lie 0.5 eV above the saddle. Its path ends far above the lowest product."}, {"member": "amorphous HfO₂ with 6.7 F per nm²", "note": "F* + SiHCl(CH₃)₂ → H* + SiFCl(CH₃)₂. Si goes to a terminal F of the same Hf atom. In r²SCAN+rVV10 this path's own products lie 0.3 eV above the saddle. No path was converged up to one of its minima, so a higher saddle may lie there. The whole face can rebuild to a lower form. Its starting surface lies 0.2 eV above its lowest form. Its own record lists a doubt. It counts from the gas bound at another site.", "r²SCAN+rVV10": 1.75, "HSE06-D3(BJ)": 1.9, "rev-vdW-DF2": 1.6, "RPBE": 1.22, "ωB97M-V": 1.76}, {"member": "amorphous SiO₂ with 4.1 F per nm²", "note": "F* + SiHCl(CH₃)₂ → H* + SiFCl(CH₃)₂. Si goes to a terminal F of the same Si atom. No deeper bound state was searched for in this case. It's on the prepared surface, which can rebuild to a lower form. Its own record lists a doubt.", "r²SCAN+rVV10": 1.85, "CCSD(T) on a cluster": 2.06, "HSE06-D3(BJ)": 1.88, "rev-vdW-DF2": 1.75, "RPBE": 1.95, "ωB97M-V": 1.93}, {"member": "fluorinated bixbyite In₂O₃(111), with 3.4 F per nm²", "note": "F* + SiHCl(CH₃)₂ → H* + SiFCl(CH₃)₂. Si goes to a bridging F of the same In atom. No path was converged up to one of its minima, so a higher saddle may lie there. Its own record lists a doubt. It counts from the gas bound at another site. ", "r²SCAN+rVV10": 1.34, "HSE06-D3(BJ)": 1.32, "rev-vdW-DF2": 1.28, "RPBE": 1.46, "ωB97M-V": 1.37}, {"member": "fluorinated monoclinic HfO₂(-111), with 18.3 F per nm²", "note": "F* + SiHCl(CH₃)₂ → H* + SiFCl(CH₃)₂. Si goes to a terminal F of the same Hf atom. In r²SCAN+rVV10 this path's own products lie 0.3 eV above the saddle. It's on the prepared surface, which can rebuild to a lower form. Its path ends far above the lowest product."}, {"member": "fluorinated monoclinic ZrO₂(-111), with 18.0 F per nm²", "note": "F* + SiHCl(CH₃)₂ → H* + SiFCl(CH₃)₂. Si goes to a terminal F of the same Zr atom. In r²SCAN+rVV10 this path's own products lie 0.3 eV above the saddle. It's on the prepared surface, which can rebuild to a lower form. Its path ends far above the lowest product."}, {"member": "fluorinated wurtzite ZnO(10-10), with 11.9 F per nm²", "note": "F* + SiHCl(CH₃)₂ → H* + SiFCl(CH₃)₂. Si goes to a bridging F of the same Zn atom. It's on the prepared surface, which can rebuild to a lower form. Its path ends far above the lowest product."}, {"member": "fluorinated α-Al₂O₃(0001), with 10.2 F per nm²", "note": "F* + SiHCl(CH₃)₂ → H* + SiFCl(CH₃)₂. Si goes to a terminal F of the same Al atom. It's on the prepared surface, which can rebuild to a lower form. Its own record lists a doubt.", "r²SCAN+rVV10": 1.01, "HSE06-D3(BJ)": 1.04, "rev-vdW-DF2": 0.94, "RPBE": 1.01, "ωB97M-V": 1.03}, {"member": "fluorinated α-Al₂O₃(0001), with 15.3 F per nm²", "note": "F* + SiHCl(CH₃)₂ → H* + SiFCl(CH₃)₂. Si goes to a bridging F of the same Al atom. Its own record lists a doubt.", "r²SCAN+rVV10": 3.0, "HSE06-D3(BJ)": 2.97, "rev-vdW-DF2": 2.97, "RPBE": 3.7, "ωB97M-V": 2.93}, {"member": "fluorinated β-Ga₂O₃(010), with 11.6 F per nm²", "note": "F* + SiHCl(CH₃)₂ → H* + SiFCl(CH₃)₂. Si goes to a bridging F of the same Ga atom. It's on the prepared surface, which can rebuild to a lower form. In r²SCAN+rVV10 it is the leaving molecule's desorption (with any later settling of the surface), after the exchange, from the most strongly bound state that a separate search found, into which no path was calculated. Along the path alone it's 0.99 eV.", "r²SCAN+rVV10": 1.16, "HSE06-D3(BJ)": 1.08, "rev-vdW-DF2": 0.9, "RPBE": 0.52, "ωB97M-V": 1.15}, {"member": "α-AlF₃(01-12) at its fivefold site", "note": "F* + SiHCl(CH₃)₂ → H* + SiFCl(CH₃)₂. Si goes to a terminal F that isn't bonded to that Al atom. In r²SCAN+rVV10 this path's own products lie 1.5 eV above the saddle. Its rise runs up to a product that has a lower form."}, {"member": "α-AlF₃(01-12) at its sixfold site", "note": "F* + SiHCl(CH₃)₂ → H* + SiFCl(CH₃)₂. Si goes to a terminal F of the same Al atom. The path starts after a move of one of the surface's F, whose barrier is unknown. In r²SCAN+rVV10 this path's own products lie 0.6 eV above the saddle. Its own record lists a doubt. It counts from the gas bound at another site.", "r²SCAN+rVV10": 1.62, "HSE06-D3(BJ)": 1.53, "rev-vdW-DF2": 1.36, "RPBE": 0.93, "ωB97M-V": 1.57}, {"member": "α-AlF₃(01-12) with one added AlF₃ unit", "note": "No reliable value was found."}, {"member": "α-cristobalite SiO₂(101) with 4.9 F per nm²", "note": "F* + SiHCl(CH₃)₂ → H* + SiFCl(CH₃)₂. Si goes to a terminal F of the same Si atom. No deeper bound state was searched for in this case.", "r²SCAN+rVV10": 1.75, "CCSD(T) on a cluster": 1.99, "HSE06-D3(BJ)": 1.79, "rev-vdW-DF2": 1.68, "RPBE": 1.98, "ωB97M-V": 1.83}, {"member": "β-ZrF₄(100)", "note": "F* + SiHCl(CH₃)₂ → H* + SiFCl(CH₃)₂. Si goes to a terminal F of the same Zr atom. In r²SCAN+rVV10 this path's own products lie 0.8 eV above the saddle. It runs up to products 0.2 eV above their lowest form. Its own record lists a doubt.", "r²SCAN+rVV10": 1.94, "HSE06-D3(BJ)": 1.87, "rev-vdW-DF2": 1.79, "RPBE": 1.2, "ωB97M-V": 1.92}], "agreement": {"margin": 0.03, "all methods but RPBE and CCSD(T) on a cluster": {"on_each_member's_sign": {"agree": 14, "disagree": 0}, "on_each_pair's_order": {"agree": 74, "disagree": 4, "too_close_to_tell": 13}}, "all methods": {"on_each_member's_sign": {"agree": 14, "disagree": 0}, "on_each_pair's_order": {"agree": 58, "disagree": 23, "too_close_to_tell": 10}}, "HSE06-D3(BJ) against r²SCAN+rVV10": {"on_each_member's_sign": {"agree": 14, "disagree": 0}, "on_each_pair's_order": {"agree": 77, "disagree": 1, "too_close_to_tell": 13}, "mean_difference": -0.000714, "mean_absolute_difference_as_percent_of_the_mean_size": 3.7, "mean_absolute_difference_in_changes_between_members_as_percent_of_their_mean_size": 15.7}, "rev-vdW-DF2 against r²SCAN+rVV10": {"on_each_member's_sign": {"agree": 14, "disagree": 0}, "on_each_pair's_order": {"agree": 80, "disagree": 3, "too_close_to_tell": 8}, "mean_difference": -0.132, "mean_absolute_difference_as_percent_of_the_mean_size": 8.0, "mean_absolute_difference_in_changes_between_members_as_percent_of_their_mean_size": 17.7}, "ωB97M-V against r²SCAN+rVV10": {"on_each_member's_sign": {"agree": 14, "disagree": 0}, "on_each_pair's_order": {"agree": 82, "disagree": 0, "too_close_to_tell": 9}, "mean_difference": 0.0, "mean_absolute_difference_as_percent_of_the_mean_size": 2.4, "mean_absolute_difference_in_changes_between_members_as_percent_of_their_mean_size": 10.5}, "RPBE against r²SCAN+rVV10": {"on_each_member's_sign": {"agree": 14, "disagree": 0}, "on_each_pair's_order": {"agree": 61, "disagree": 22, "too_close_to_tell": 8}, "mean_difference": -0.22, "mean_absolute_difference_as_percent_of_the_mean_size": 25.3, "mean_absolute_difference_in_changes_between_members_as_percent_of_their_mean_size": 100.4}, "CCSD(T) on a cluster against r²SCAN+rVV10": {"on_each_member's_sign": {"agree": 2, "disagree": 0}, "on_each_pair's_order": {"agree": 1, "disagree": 0}, "mean_difference": 0.225, "mean_absolute_difference_as_percent_of_the_mean_size": 12.5, "mean_absolute_difference_in_changes_between_members_as_percent_of_their_mean_size": 30.0}}}, {"quantity": "the saddle's energy from the gas, in eV", "methods_and_checks": [{"for": ["GaF₃(01-12) at its fivefold site", "HfF₄(100)", "InF₃(01-12)", "LaF₃(0001)", "LiF(100)", "MgF₂(110)", "ZnF₂(110)", "amorphous AlOF", "amorphous Al₂O₃ with 7.2 F per nm²", "amorphous HfF₄", "amorphous HfO₂ with 6.7 F per nm²", "fluorinated bixbyite In₂O₃(111), with 3.4 F per nm²", "fluorinated monoclinic HfO₂(-111), with 18.3 F per nm²", "fluorinated monoclinic ZrO₂(-111), with 18.0 F per nm²", "fluorinated wurtzite ZnO(10-10), with 11.9 F per nm²", "fluorinated α-Al₂O₃(0001), with 10.2 F per nm²", "fluorinated α-Al₂O₃(0001), with 15.3 F per nm²", "fluorinated β-Ga₂O₃(010), with 11.6 F per nm²", "α-AlF₃(01-12) at its fivefold site", "α-AlF₃(01-12) at its sixfold site", "α-AlF₃(01-12) with one added AlF₃ unit", "β-ZrF₄(100)"], "about": "A model of a step in thermal atomic layer etching. Materials and reagents are varied systematically, so this pair needn't be a known or workable etch. A star marks what is bound to the surface. Each gas is the one written molecule, though some would condense or form dimers, as those of Al and Ga do strongly. Plane-wave PAW DFT on slabs in the DFT code, with no zero-point terms. A learned potential proposed the structures, r²SCAN+rVV10 converged them, and any other method is a single point on those. This sort missed our check against the temperatures at which chlorosilanes begin to exchange Cl for F on fluoride powders, which tests only an order. Over 14 cases, the path's highest point over the free reagent in r²SCAN+rVV10 put 16 of 22 like pairs (73%) in the measured order, where the mark was 75% and chance gives 50%. No other reagent or sort of surface was tested. Si(CH₃)₄, which doesn't react, lay above SiCl₄ on 5 of the 5 fluorides that have both values, where the mark was 5 of 6. No single step's measured barrier was found. RPBE has no dispersion term, so can put a state that dispersion binds, as it does a large adsorbed molecule, far too high. The methods' agreement is therefore also counted without it. A search with twice the effort and another seed led DFT to a highest saddle or a product over 0.1 eV lower in 8 of 28 repeated cases (by up to 1.19 eV), and to another sort of outcome in 3. On bare oxides alone, it found a lower one in 4 of 7. "}, {"for": ["amorphous SiO₂ with 4.1 F per nm²", "α-cristobalite SiO₂(101) with 4.9 F per nm²"], "about": "A model of a step in thermal atomic layer etching. Materials and reagents are varied systematically, so this pair needn't be a known or workable etch. A star marks what is bound to the surface. Each gas is the one written molecule, though some would condense or form dimers, as those of Al and Ga do strongly. Plane-wave PAW DFT on slabs in the DFT code, with no zero-point terms. A learned potential proposed the structures, r²SCAN+rVV10 converged them, and any other method is a single point on those. This sort missed our check against the temperatures at which chlorosilanes begin to exchange Cl for F on fluoride powders, which tests only an order. Over 14 cases, the path's highest point over the free reagent in r²SCAN+rVV10 put 16 of 22 like pairs (73%) in the measured order, where the mark was 75% and chance gives 50%. No other reagent or sort of surface was tested. Si(CH₃)₄, which doesn't react, lay above SiCl₄ on 5 of the 5 fluorides that have both values, where the mark was 5 of 6. No single step's measured barrier was found. RPBE has no dispersion term, so can put a state that dispersion binds, as it does a large adsorbed molecule, far too high. The methods' agreement is therefore also counted without it. A value “on a cluster” is a hybrid's on the slab, corrected to the named method on a cluster that is cut from it, and so isn't independent of that hybrid's. A search with twice the effort and another seed led DFT to a highest saddle or a product over 0.1 eV lower in 8 of 28 repeated cases (by up to 1.19 eV), and to another sort of outcome in 3. On bare oxides alone, it found a lower one in 4 of 7. "}], "members": [{"member": "GaF₃(01-12) at its fivefold site", "note": "F* + SiHCl(CH₃)₂ → H* + SiFCl(CH₃)₂. Si goes to a terminal F that isn't bonded to that Ga atom. In r²SCAN+rVV10 this path's own products lie 0.6 eV above the saddle.", "r²SCAN+rVV10": -0.65, "HSE06-D3(BJ)": -0.51, "rev-vdW-DF2": -0.49, "RPBE": 0.48, "ωB97M-V": -0.56}, {"member": "HfF₄(100)", "note": "F* + SiHCl(CH₃)₂ → H* + SiFCl(CH₃)₂. Si goes to a terminal F of the same Hf atom. In r²SCAN+rVV10 this path's own products lie 0.8 eV above the saddle.", "r²SCAN+rVV10": 0.14, "HSE06-D3(BJ)": 0.15, "rev-vdW-DF2": 0.32, "RPBE": 1.16, "ωB97M-V": 0.18}, {"member": "InF₃(01-12)", "note": "F* + SiHCl(CH₃)₂ → H* + SiFCl(CH₃)₂. Si goes to a bridging F of the same In atom. In r²SCAN+rVV10 this path's own products lie 0.1 eV above the saddle. Its own record lists a doubt.", "r²SCAN+rVV10": -0.25, "HSE06-D3(BJ)": -0.28, "rev-vdW-DF2": -0.22, "RPBE": 0.5, "ωB97M-V": -0.17}, {"member": "LaF₃(0001)", "note": "F* + SiHCl(CH₃)₂ → H* + SiFCl(CH₃)₂. Si goes to a bridging F of the same La atom. The Si–F bond is already made at the path's start, so its saddle is only a later part's, and an earlier one may lie higher. In r²SCAN+rVV10 this path's own products lie 0.5 eV above the saddle. Its own record lists a doubt.", "r²SCAN+rVV10": 0.48, "HSE06-D3(BJ)": 0.37, "rev-vdW-DF2": 0.64, "RPBE": 1.5, "ωB97M-V": 0.45}, {"member": "LiF(100)", "note": "F* + SiHCl(CH₃)₂ → H* + SiFCl(CH₃)₂. Si goes to a bridging F of the same Li atom. A learned potential found a lower route with no saddle. The path also pulls the metal atom from its site. In r²SCAN+rVV10 this path's own products lie 0.7 eV above the saddle. DFT also followed a path whose top lies 1.33 eV lower. Its path's highest saddle is another motion's."}, {"member": "MgF₂(110)", "note": "F* + SiHCl(CH₃)₂ → H* + SiFCl(CH₃)₂. Si goes to a bridging F that isn't bonded to that Mg atom. In r²SCAN+rVV10 this path's own products lie 0.3 eV above the saddle. Once the gas had left, the ligand moved to another atom. Its own record lists a doubt.", "r²SCAN+rVV10": 0.63, "HSE06-D3(BJ)": 0.57, "rev-vdW-DF2": 0.74, "RPBE": 1.63, "ωB97M-V": 0.58}, {"member": "ZnF₂(110)", "note": "F* + SiHCl(CH₃)₂ → H* + SiFCl(CH₃)₂. Si goes to a bridging F of the same Zn atom. In r²SCAN+rVV10 another proposed path, which wasn't followed, has a saddle 0.5 eV lower. Its own record lists a doubt.", "r²SCAN+rVV10": 0.13, "HSE06-D3(BJ)": 0.29, "rev-vdW-DF2": 0.31, "RPBE": 1.53, "ωB97M-V": 0.23}, {"member": "amorphous AlOF", "note": "No reliable value was found."}, {"member": "amorphous Al₂O₃ with 7.2 F per nm²", "note": "F* + SiHCl(CH₃)₂ → H* + SiFCl(CH₃)₂. Si goes to a terminal F of the same Al atom. It's on the prepared surface, which can rebuild to a lower form. Its own record lists a doubt.", "r²SCAN+rVV10": 0.31, "HSE06-D3(BJ)": 0.26, "rev-vdW-DF2": 0.38, "RPBE": 0.99, "ωB97M-V": 0.37}, {"member": "amorphous HfF₄", "note": "F* + SiHCl(CH₃)₂ → H* + SiFCl(CH₃)₂. Si goes to a terminal F of the same Hf atom. In r²SCAN+rVV10 this path's own products lie 0.5 eV above the saddle. Its own record lists a doubt.", "r²SCAN+rVV10": 0.35, "HSE06-D3(BJ)": 0.37, "rev-vdW-DF2": 0.53, "RPBE": 1.33, "ωB97M-V": 0.41}, {"member": "amorphous HfO₂ with 6.7 F per nm²", "note": "F* + SiHCl(CH₃)₂ → H* + SiFCl(CH₃)₂. Si goes to a terminal F of the same Hf atom. In r²SCAN+rVV10 this path's own products lie 0.3 eV above the saddle. No path was converged up to one of its minima, so a higher saddle may lie there. The whole face can rebuild to a lower form. Its starting surface lies 0.2 eV above its lowest form. Its own record lists a doubt.", "r²SCAN+rVV10": 0.39, "HSE06-D3(BJ)": 0.38, "rev-vdW-DF2": 0.53, "RPBE": 1.17, "ωB97M-V": 0.42}, {"member": "amorphous SiO₂ with 4.1 F per nm²", "note": "F* + SiHCl(CH₃)₂ → H* + SiFCl(CH₃)₂. Si goes to a terminal F of the same Si atom. It's on the prepared surface, which can rebuild to a lower form. Its own record lists a doubt.", "r²SCAN+rVV10": 1.36, "CCSD(T) on a cluster": 1.57, "HSE06-D3(BJ)": 1.33, "rev-vdW-DF2": 1.35, "RPBE": 1.95, "ωB97M-V": 1.4}, {"member": "fluorinated bixbyite In₂O₃(111), with 3.4 F per nm²", "note": "F* + SiHCl(CH₃)₂ → H* + SiFCl(CH₃)₂. Si goes to a bridging F of the same In atom. No path was converged up to one of its minima, so a higher saddle may lie there. Its own record lists a doubt.", "r²SCAN+rVV10": 0.41, "HSE06-D3(BJ)": 0.31, "rev-vdW-DF2": 0.51, "RPBE": 1.46, "ωB97M-V": 0.45}, {"member": "fluorinated monoclinic HfO₂(-111), with 18.3 F per nm²", "note": "F* + SiHCl(CH₃)₂ → H* + SiFCl(CH₃)₂. Si goes to a terminal F of the same Hf atom. In r²SCAN+rVV10 this path's own products lie 0.3 eV above the saddle. It's on the prepared surface, which can rebuild to a lower form. Its own record lists a doubt.", "r²SCAN+rVV10": 0.48, "HSE06-D3(BJ)": 0.36, "rev-vdW-DF2": 0.6, "RPBE": 1.46, "ωB97M-V": 0.52}, {"member": "fluorinated monoclinic ZrO₂(-111), with 18.0 F per nm²", "note": "F* + SiHCl(CH₃)₂ → H* + SiFCl(CH₃)₂. Si goes to a terminal F of the same Zr atom. In r²SCAN+rVV10 this path's own products lie 0.3 eV above the saddle. It's on the prepared surface, which can rebuild to a lower form. Its own record lists a doubt.", "r²SCAN+rVV10": 0.44, "HSE06-D3(BJ)": 0.35, "rev-vdW-DF2": 0.56, "RPBE": 1.47, "ωB97M-V": 0.48}, {"member": "fluorinated wurtzite ZnO(10-10), with 11.9 F per nm²", "note": "F* + SiHCl(CH₃)₂ → H* + SiFCl(CH₃)₂. Si goes to a bridging F of the same Zn atom. It's on the prepared surface, which can rebuild to a lower form. Its own record lists a doubt.", "r²SCAN+rVV10": -0.05, "HSE06-D3(BJ)": 0.0, "rev-vdW-DF2": 0.14, "RPBE": 1.23, "ωB97M-V": 0.05}, {"member": "fluorinated α-Al₂O₃(0001), with 10.2 F per nm²", "note": "F* + SiHCl(CH₃)₂ → H* + SiFCl(CH₃)₂. Si goes to a terminal F of the same Al atom. It's on the prepared surface, which can rebuild to a lower form. Its own record lists a doubt.", "r²SCAN+rVV10": 0.23, "HSE06-D3(BJ)": 0.18, "rev-vdW-DF2": 0.32, "RPBE": 1.01, "ωB97M-V": 0.26}, {"member": "fluorinated α-Al₂O₃(0001), with 15.3 F per nm²", "note": "F* + SiHCl(CH₃)₂ → H* + SiFCl(CH₃)₂. Si goes to a bridging F of the same Al atom. Its own record lists a doubt.", "r²SCAN+rVV10": 2.71, "HSE06-D3(BJ)": 2.58, "rev-vdW-DF2": 2.72, "RPBE": 3.7, "ωB97M-V": 2.61}, {"member": "fluorinated β-Ga₂O₃(010), with 11.6 F per nm²", "note": "F* + SiHCl(CH₃)₂ → H* + SiFCl(CH₃)₂. Si goes to a bridging F of the same Ga atom. It's on the prepared surface, which can rebuild to a lower form.", "r²SCAN+rVV10": -0.53, "HSE06-D3(BJ)": -0.54, "rev-vdW-DF2": -0.37, "RPBE": 0.49, "ωB97M-V": -0.42}, {"member": "α-AlF₃(01-12) at its fivefold site", "note": "F* + SiHCl(CH₃)₂ → H* + SiFCl(CH₃)₂. Si goes to a terminal F that isn't bonded to that Al atom. In r²SCAN+rVV10 this path's own products lie 1.5 eV above the saddle. Its own record lists a doubt.", "r²SCAN+rVV10": -0.26, "HSE06-D3(BJ)": -0.21, "rev-vdW-DF2": -0.14, "RPBE": 0.77, "ωB97M-V": -0.21}, {"member": "α-AlF₃(01-12) at its sixfold site", "note": "F* + SiHCl(CH₃)₂ → H* + SiFCl(CH₃)₂. Si goes to a terminal F of the same Al atom. The path starts after a move of one of the surface's F, whose barrier is unknown. In r²SCAN+rVV10 this path's own products lie 0.6 eV above the saddle. Its own record lists a doubt.", "r²SCAN+rVV10": -0.09, "HSE06-D3(BJ)": -0.03, "rev-vdW-DF2": 0.01, "RPBE": 0.88, "ωB97M-V": -0.03}, {"member": "α-AlF₃(01-12) with one added AlF₃ unit", "note": "No reliable value was found."}, {"member": "α-cristobalite SiO₂(101) with 4.9 F per nm²", "note": "F* + SiHCl(CH₃)₂ → H* + SiFCl(CH₃)₂. Si goes to a terminal F of the same Si atom.", "r²SCAN+rVV10": 1.37, "CCSD(T) on a cluster": 1.59, "HSE06-D3(BJ)": 1.33, "rev-vdW-DF2": 1.35, "RPBE": 1.98, "ωB97M-V": 1.42}, {"member": "β-ZrF₄(100)", "note": "F* + SiHCl(CH₃)₂ → H* + SiFCl(CH₃)₂. Si goes to a terminal F of the same Zr atom. In r²SCAN+rVV10 this path's own products lie 0.8 eV above the saddle. Its own record lists a doubt.", "r²SCAN+rVV10": 0.21, "HSE06-D3(BJ)": 0.21, "rev-vdW-DF2": 0.37, "RPBE": 1.2, "ωB97M-V": 0.28}], "agreement": {"margin": 0.03, "all methods but RPBE and CCSD(T) on a cluster": {"on_each_member's_sign": {"agree": 19, "disagree": 1, "too_close_to_tell": 1}, "on_each_pair's_order": {"agree": 184, "disagree": 5, "too_close_to_tell": 21}}, "all methods": {"on_each_member's_sign": {"agree": 15, "disagree": 6}, "on_each_pair's_order": {"agree": 167, "disagree": 20, "too_close_to_tell": 23}}, "HSE06-D3(BJ) against r²SCAN+rVV10": {"on_each_member's_sign": {"agree": 19, "disagree": 0, "too_close_to_tell": 2}, "on_each_pair's_order": {"agree": 186, "disagree": 3, "too_close_to_tell": 21}, "mean_difference": -0.0162, "mean_absolute_difference_as_percent_of_the_mean_size": 11.5, "mean_absolute_difference_in_changes_between_members_as_percent_of_their_mean_size": 11.9}, "rev-vdW-DF2 against r²SCAN+rVV10": {"on_each_member's_sign": {"agree": 19, "disagree": 1, "too_close_to_tell": 1}, "on_each_pair's_order": {"agree": 196, "disagree": 0, "too_close_to_tell": 14}, "mean_difference": 0.112, "mean_absolute_difference_as_percent_of_the_mean_size": 21.0, "mean_absolute_difference_in_changes_between_members_as_percent_of_their_mean_size": 9.7}, "ωB97M-V against r²SCAN+rVV10": {"on_each_member's_sign": {"agree": 19, "disagree": 1, "too_close_to_tell": 1}, "on_each_pair's_order": {"agree": 198, "disagree": 0, "too_close_to_tell": 12}, "mean_difference": 0.0433, "mean_absolute_difference_as_percent_of_the_mean_size": 11.1, "mean_absolute_difference_in_changes_between_members_as_percent_of_their_mean_size": 7.1}, "RPBE against r²SCAN+rVV10": {"on_each_member's_sign": {"agree": 15, "disagree": 6}, "on_each_pair's_order": {"agree": 176, "disagree": 16, "too_close_to_tell": 18}, "mean_difference": 0.956, "mean_absolute_difference_as_percent_of_the_mean_size": 175.1, "mean_absolute_difference_in_changes_between_members_as_percent_of_their_mean_size": 29.3}, "CCSD(T) on a cluster against r²SCAN+rVV10": {"on_each_member's_sign": {"agree": 2, "disagree": 0}, "on_each_pair's_order": {"agree": 0, "disagree": 0, "too_close_to_tell": 1}, "mean_difference": 0.215, "mean_absolute_difference_as_percent_of_the_mean_size": 15.8, "mean_absolute_difference_in_changes_between_members_as_percent_of_their_mean_size": null}}}, {"quantity": "the adsorption energy, in eV", "methods_and_checks": [{"for": ["GaF₃(01-12) at its fivefold site", "HfF₄(100)", "InF₃(01-12)", "LaF₃(0001)", "LiF(100)", "MgF₂(110)", "ZnF₂(110)", "amorphous AlOF", "amorphous Al₂O₃ with 7.2 F per nm²", "amorphous HfF₄", "amorphous HfO₂ with 6.7 F per nm²", "fluorinated bixbyite In₂O₃(111), with 3.4 F per nm²", "fluorinated monoclinic HfO₂(-111), with 18.3 F per nm²", "fluorinated monoclinic ZrO₂(-111), with 18.0 F per nm²", "fluorinated wurtzite ZnO(10-10), with 11.9 F per nm²", "fluorinated α-Al₂O₃(0001), with 10.2 F per nm²", "fluorinated α-Al₂O₃(0001), with 15.3 F per nm²", "fluorinated β-Ga₂O₃(010), with 11.6 F per nm²", "α-AlF₃(01-12) at its fivefold site", "α-AlF₃(01-12) at its sixfold site", "α-AlF₃(01-12) with one added AlF₃ unit", "β-ZrF₄(100)"], "about": "A model of a step in thermal atomic layer etching. Materials and reagents are varied systematically, so this pair needn't be a known or workable etch. A star marks what is bound to the surface. Each gas is the one written molecule, though some would condense or form dimers, as those of Al and Ga do strongly. Plane-wave PAW DFT on slabs in the DFT code, with no zero-point terms. A learned potential proposed the structures, r²SCAN+rVV10 converged them, and any other method is a single point on those. This sort missed our check against the temperatures at which chlorosilanes begin to exchange Cl for F on fluoride powders, which tests only an order. Over 14 cases, the path's highest point over the free reagent in r²SCAN+rVV10 put 16 of 22 like pairs (73%) in the measured order, where the mark was 75% and chance gives 50%. No other reagent or sort of surface was tested. Si(CH₃)₄, which doesn't react, lay above SiCl₄ on 5 of the 5 fluorides that have both values, where the mark was 5 of 6. No single step's measured barrier was found. RPBE has no dispersion term, so can put a state that dispersion binds, as it does a large adsorbed molecule, far too high. The methods' agreement is therefore also counted without it. A search with twice the effort and another seed led DFT to a highest saddle or a product over 0.1 eV lower in 8 of 28 repeated cases (by up to 1.19 eV), and to another sort of outcome in 3. On bare oxides alone, it found a lower one in 4 of 7. "}, {"for": ["amorphous SiO₂ with 4.1 F per nm²", "α-cristobalite SiO₂(101) with 4.9 F per nm²"], "about": "A model of a step in thermal atomic layer etching. Materials and reagents are varied systematically, so this pair needn't be a known or workable etch. A star marks what is bound to the surface. Each gas is the one written molecule, though some would condense or form dimers, as those of Al and Ga do strongly. Plane-wave PAW DFT on slabs in the DFT code, with no zero-point terms. A learned potential proposed the structures, r²SCAN+rVV10 converged them, and any other method is a single point on those. This sort missed our check against the temperatures at which chlorosilanes begin to exchange Cl for F on fluoride powders, which tests only an order. Over 14 cases, the path's highest point over the free reagent in r²SCAN+rVV10 put 16 of 22 like pairs (73%) in the measured order, where the mark was 75% and chance gives 50%. No other reagent or sort of surface was tested. Si(CH₃)₄, which doesn't react, lay above SiCl₄ on 5 of the 5 fluorides that have both values, where the mark was 5 of 6. No single step's measured barrier was found. RPBE has no dispersion term, so can put a state that dispersion binds, as it does a large adsorbed molecule, far too high. The methods' agreement is therefore also counted without it. A value “on a cluster” is a hybrid's on the slab, corrected to the named method on a cluster that is cut from it, and so isn't independent of that hybrid's. A search with twice the effort and another seed led DFT to a highest saddle or a product over 0.1 eV lower in 8 of 28 repeated cases (by up to 1.19 eV), and to another sort of outcome in 3. On bare oxides alone, it found a lower one in 4 of 7. "}], "members": [{"member": "GaF₃(01-12) at its fivefold site", "note": "F* + SiHCl(CH₃)₂ → H* + SiFCl(CH₃)₂.", "r²SCAN+rVV10": -1.21, "HSE06-D3(BJ)": -1.09, "rev-vdW-DF2": -1.02, "RPBE": -0.11, "ωB97M-V": -1.1}, {"member": "HfF₄(100)", "note": "F* + SiHCl(CH₃)₂ → H* + SiFCl(CH₃)₂.", "r²SCAN+rVV10": -1.02, "HSE06-D3(BJ)": -0.95, "rev-vdW-DF2": -0.79, "RPBE": 0.24, "ωB97M-V": -1.06}, {"member": "InF₃(01-12)", "note": "F* + SiHCl(CH₃)₂ → H* + SiFCl(CH₃)₂. Its own record lists a doubt.", "r²SCAN+rVV10": -0.53, "HSE06-D3(BJ)": -0.51, "rev-vdW-DF2": -0.42, "RPBE": 0.28, "ωB97M-V": -0.47}, {"member": "LaF₃(0001)", "note": "F* + SiHCl(CH₃)₂ → H* + SiFCl(CH₃)₂. Its own record lists a doubt.", "r²SCAN+rVV10": -0.62, "HSE06-D3(BJ)": -0.67, "rev-vdW-DF2": -0.48, "RPBE": 0.38, "ωB97M-V": -0.65}, {"member": "LiF(100)", "note": "F* + SiHCl(CH₃)₂ → H* + SiFCl(CH₃)₂. Its own record lists a doubt.", "r²SCAN+rVV10": -0.35, "HSE06-D3(BJ)": -0.56, "rev-vdW-DF2": -0.26, "RPBE": 0.24, "ωB97M-V": -0.34}, {"member": "MgF₂(110)", "note": "F* + SiHCl(CH₃)₂ → H* + SiFCl(CH₃)₂. Once the gas had left, the ligand moved to another atom. Its own record lists a doubt.", "r²SCAN+rVV10": -1.01, "HSE06-D3(BJ)": -1.07, "rev-vdW-DF2": -0.87, "RPBE": -0.12, "ωB97M-V": -0.99}, {"member": "ZnF₂(110)", "note": "F* + SiHCl(CH₃)₂ → H* + SiFCl(CH₃)₂. Its own record lists a doubt.", "r²SCAN+rVV10": -1.16, "HSE06-D3(BJ)": -1.06, "rev-vdW-DF2": -0.95, "RPBE": -0.01, "ωB97M-V": -1.04}, {"member": "amorphous AlOF", "note": "No reliable value was found."}, {"member": "amorphous Al₂O₃ with 7.2 F per nm²", "note": "F* + SiHCl(CH₃)₂ → H* + SiFCl(CH₃)₂. It's on the prepared surface, which can rebuild to a lower form. Its own record lists a doubt.", "r²SCAN+rVV10": -0.88, "HSE06-D3(BJ)": -0.96, "rev-vdW-DF2": -0.78, "RPBE": -0.05, "ωB97M-V": -0.92}, {"member": "amorphous HfF₄", "note": "F* + SiHCl(CH₃)₂ → H* + SiFCl(CH₃)₂. Its own record lists a doubt.", "r²SCAN+rVV10": -0.88, "HSE06-D3(BJ)": -0.84, "rev-vdW-DF2": -0.69, "RPBE": 0.17, "ωB97M-V": -0.88}, {"member": "amorphous HfO₂ with 6.7 F per nm²", "note": "F* + SiHCl(CH₃)₂ → H* + SiFCl(CH₃)₂. The whole face can rebuild to a lower form. Its starting surface lies 0.2 eV above its lowest form. Its own record lists a doubt.", "r²SCAN+rVV10": -1.02, "HSE06-D3(BJ)": -1.18, "rev-vdW-DF2": -0.85, "RPBE": 0.15, "ωB97M-V": -1.08}, {"member": "amorphous SiO₂ with 4.1 F per nm²", "note": "F* + SiHCl(CH₃)₂ → H* + SiFCl(CH₃)₂. It's on the prepared surface, which can rebuild to a lower form. Its own record lists a doubt.", "r²SCAN+rVV10": -0.5, "CCSD(T) on a cluster": -0.49, "HSE06-D3(BJ)": -0.55, "rev-vdW-DF2": -0.41, "RPBE": 0.3, "ωB97M-V": -0.53}, {"member": "fluorinated bixbyite In₂O₃(111), with 3.4 F per nm²", "note": "F* + SiHCl(CH₃)₂ → H* + SiFCl(CH₃)₂. Its own record lists a doubt.", "r²SCAN+rVV10": -0.93, "HSE06-D3(BJ)": -1.01, "rev-vdW-DF2": -0.77, "RPBE": 0.07, "ωB97M-V": -0.92}, {"member": "fluorinated monoclinic HfO₂(-111), with 18.3 F per nm²", "note": "F* + SiHCl(CH₃)₂ → H* + SiFCl(CH₃)₂. It's on the prepared surface, which can rebuild to a lower form. Its own record lists a doubt.", "r²SCAN+rVV10": -0.65, "HSE06-D3(BJ)": -0.75, "rev-vdW-DF2": -0.49, "RPBE": 0.45, "ωB97M-V": -0.67}, {"member": "fluorinated monoclinic ZrO₂(-111), with 18.0 F per nm²", "note": "F* + SiHCl(CH₃)₂ → H* + SiFCl(CH₃)₂. It's on the prepared surface, which can rebuild to a lower form. Its own record lists a doubt.", "r²SCAN+rVV10": -0.63, "HSE06-D3(BJ)": -0.76, "rev-vdW-DF2": -0.5, "RPBE": 0.42, "ωB97M-V": -0.66}, {"member": "fluorinated wurtzite ZnO(10-10), with 11.9 F per nm²", "note": "F* + SiHCl(CH₃)₂ → H* + SiFCl(CH₃)₂. It's on the prepared surface, which can rebuild to a lower form. Its own record lists a doubt.", "r²SCAN+rVV10": -0.65, "HSE06-D3(BJ)": -0.61, "rev-vdW-DF2": -0.45, "RPBE": 0.48, "ωB97M-V": -0.59}, {"member": "fluorinated α-Al₂O₃(0001), with 10.2 F per nm²", "note": "F* + SiHCl(CH₃)₂ → H* + SiFCl(CH₃)₂. It's on the prepared surface, which can rebuild to a lower form. Its own record lists a doubt.", "r²SCAN+rVV10": -0.75, "HSE06-D3(BJ)": -0.77, "rev-vdW-DF2": -0.63, "RPBE": 0.14, "ωB97M-V": -0.77}, {"member": "fluorinated α-Al₂O₃(0001), with 15.3 F per nm²", "note": "F* + SiHCl(CH₃)₂ → H* + SiFCl(CH₃)₂. Its own record lists a doubt.", "r²SCAN+rVV10": -0.29, "HSE06-D3(BJ)": -0.38, "rev-vdW-DF2": -0.25, "RPBE": 0.17, "ωB97M-V": -0.32}, {"member": "fluorinated β-Ga₂O₃(010), with 11.6 F per nm²", "note": "F* + SiHCl(CH₃)₂ → H* + SiFCl(CH₃)₂. It's on the prepared surface, which can rebuild to a lower form.", "r²SCAN+rVV10": -1.04, "HSE06-D3(BJ)": -1.0, "rev-vdW-DF2": -0.86, "RPBE": -0.03, "ωB97M-V": -0.95}, {"member": "α-AlF₃(01-12) at its fivefold site", "note": "F* + SiHCl(CH₃)₂ → H* + SiFCl(CH₃)₂. Its own record lists a doubt.", "r²SCAN+rVV10": -1.08, "HSE06-D3(BJ)": -1.03, "rev-vdW-DF2": -0.92, "RPBE": -0.08, "ωB97M-V": -1.02}, {"member": "α-AlF₃(01-12) at its sixfold site", "note": "F* + SiHCl(CH₃)₂ → H* + SiFCl(CH₃)₂. Its own record lists a doubt.", "r²SCAN+rVV10": -1.11, "HSE06-D3(BJ)": -1.04, "rev-vdW-DF2": -0.93, "RPBE": -0.05, "ωB97M-V": -1.1}, {"member": "α-AlF₃(01-12) with one added AlF₃ unit", "note": "F* + SiHCl(CH₃)₂ → H* + SiFCl(CH₃)₂. Its own record lists a doubt.", "r²SCAN+rVV10": -1.08, "HSE06-D3(BJ)": -1.03, "rev-vdW-DF2": -0.91, "RPBE": 0.04, "ωB97M-V": -1.07}, {"member": "α-cristobalite SiO₂(101) with 4.9 F per nm²", "note": "F* + SiHCl(CH₃)₂ → H* + SiFCl(CH₃)₂.", "r²SCAN+rVV10": -0.38, "CCSD(T) on a cluster": -0.4, "HSE06-D3(BJ)": -0.46, "rev-vdW-DF2": -0.33, "RPBE": 0.18, "ωB97M-V": -0.41}, {"member": "β-ZrF₄(100)", "note": "F* + SiHCl(CH₃)₂ → H* + SiFCl(CH₃)₂. Its own record lists a doubt.", "r²SCAN+rVV10": -0.94, "HSE06-D3(BJ)": -0.89, "rev-vdW-DF2": -0.73, "RPBE": 0.3, "ωB97M-V": -0.97}], "agreement": {"margin": 0.03, "all methods but RPBE and CCSD(T) on a cluster": {"on_each_member's_sign": {"agree": 23, "disagree": 0}, "on_each_pair's_order": {"agree": 196, "disagree": 16, "too_close_to_tell": 41}}, "all methods": {"on_each_member's_sign": {"agree": 5, "disagree": 16, "too_close_to_tell": 2}, "on_each_pair's_order": {"agree": 143, "disagree": 66, "too_close_to_tell": 44}}, "HSE06-D3(BJ) against r²SCAN+rVV10": {"on_each_member's_sign": {"agree": 23, "disagree": 0}, "on_each_pair's_order": {"agree": 207, "disagree": 10, "too_close_to_tell": 36}, "mean_difference": -0.02, "mean_absolute_difference_as_percent_of_the_mean_size": 9.4, "mean_absolute_difference_in_changes_between_members_as_percent_of_their_mean_size": 31.5}, "rev-vdW-DF2 against r²SCAN+rVV10": {"on_each_member's_sign": {"agree": 23, "disagree": 0}, "on_each_pair's_order": {"agree": 226, "disagree": 1, "too_close_to_tell": 26}, "mean_difference": 0.149, "mean_absolute_difference_as_percent_of_the_mean_size": 18.3, "mean_absolute_difference_in_changes_between_members_as_percent_of_their_mean_size": 18.2}, "ωB97M-V against r²SCAN+rVV10": {"on_each_member's_sign": {"agree": 23, "disagree": 0}, "on_each_pair's_order": {"agree": 214, "disagree": 4, "too_close_to_tell": 35}, "mean_difference": 0.0087, "mean_absolute_difference_as_percent_of_the_mean_size": 4.9, "mean_absolute_difference_in_changes_between_members_as_percent_of_their_mean_size": 17.6}, "RPBE against r²SCAN+rVV10": {"on_each_member's_sign": {"agree": 5, "disagree": 16, "too_close_to_tell": 2}, "on_each_pair's_order": {"agree": 163, "disagree": 51, "too_close_to_tell": 39}, "mean_difference": 0.968, "mean_absolute_difference_as_percent_of_the_mean_size": 119.0, "mean_absolute_difference_in_changes_between_members_as_percent_of_their_mean_size": 73.2}, "CCSD(T) on a cluster against r²SCAN+rVV10": {"on_each_member's_sign": {"agree": 2, "disagree": 0}, "on_each_pair's_order": {"agree": 1, "disagree": 0}, "mean_difference": -0.005, "mean_absolute_difference_as_percent_of_the_mean_size": 3.4, "mean_absolute_difference_in_changes_between_members_as_percent_of_their_mean_size": 25.0}}}, {"quantity": "the reaction energy, in eV", "methods_and_checks": [{"for": ["GaF₃(01-12) at its fivefold site", "HfF₄(100)", "InF₃(01-12)", "LaF₃(0001)", "LiF(100)", "MgF₂(110)", "ZnF₂(110)", "amorphous AlOF", "amorphous Al₂O₃ with 7.2 F per nm²", "amorphous HfF₄", "amorphous HfO₂ with 6.7 F per nm²", "fluorinated bixbyite In₂O₃(111), with 3.4 F per nm²", "fluorinated monoclinic HfO₂(-111), with 18.3 F per nm²", "fluorinated monoclinic ZrO₂(-111), with 18.0 F per nm²", "fluorinated wurtzite ZnO(10-10), with 11.9 F per nm²", "fluorinated α-Al₂O₃(0001), with 10.2 F per nm²", "fluorinated α-Al₂O₃(0001), with 15.3 F per nm²", "fluorinated β-Ga₂O₃(010), with 11.6 F per nm²", "α-AlF₃(01-12) at its fivefold site", "α-AlF₃(01-12) at its sixfold site", "α-AlF₃(01-12) with one added AlF₃ unit", "β-ZrF₄(100)"], "about": "A model of a step in thermal atomic layer etching. Materials and reagents are varied systematically, so this pair needn't be a known or workable etch. A star marks what is bound to the surface. Each gas is the one written molecule, though some would condense or form dimers, as those of Al and Ga do strongly. Plane-wave PAW DFT on slabs in the DFT code, with no zero-point terms. A learned potential proposed the structures, r²SCAN+rVV10 converged them, and any other method is a single point on those. This sort missed our check against the temperatures at which chlorosilanes begin to exchange Cl for F on fluoride powders, which tests only an order. Over 14 cases, the path's highest point over the free reagent in r²SCAN+rVV10 put 16 of 22 like pairs (73%) in the measured order, where the mark was 75% and chance gives 50%. No other reagent or sort of surface was tested. Si(CH₃)₄, which doesn't react, lay above SiCl₄ on 5 of the 5 fluorides that have both values, where the mark was 5 of 6. No single step's measured barrier was found. RPBE has no dispersion term, so can put a state that dispersion binds, as it does a large adsorbed molecule, far too high. The methods' agreement is therefore also counted without it. A search with twice the effort and another seed led DFT to a highest saddle or a product over 0.1 eV lower in 8 of 28 repeated cases (by up to 1.19 eV), and to another sort of outcome in 3. On bare oxides alone, it found a lower one in 4 of 7. "}, {"for": ["amorphous SiO₂ with 4.1 F per nm²", "α-cristobalite SiO₂(101) with 4.9 F per nm²"], "about": "A model of a step in thermal atomic layer etching. Materials and reagents are varied systematically, so this pair needn't be a known or workable etch. A star marks what is bound to the surface. Each gas is the one written molecule, though some would condense or form dimers, as those of Al and Ga do strongly. Plane-wave PAW DFT on slabs in the DFT code, with no zero-point terms. A learned potential proposed the structures, r²SCAN+rVV10 converged them, and any other method is a single point on those. This sort missed our check against the temperatures at which chlorosilanes begin to exchange Cl for F on fluoride powders, which tests only an order. Over 14 cases, the path's highest point over the free reagent in r²SCAN+rVV10 put 16 of 22 like pairs (73%) in the measured order, where the mark was 75% and chance gives 50%. No other reagent or sort of surface was tested. Si(CH₃)₄, which doesn't react, lay above SiCl₄ on 5 of the 5 fluorides that have both values, where the mark was 5 of 6. No single step's measured barrier was found. RPBE has no dispersion term, so can put a state that dispersion binds, as it does a large adsorbed molecule, far too high. The methods' agreement is therefore also counted without it. A value “on a cluster” is a hybrid's on the slab, corrected to the named method on a cluster that is cut from it, and so isn't independent of that hybrid's. A search with twice the effort and another seed led DFT to a highest saddle or a product over 0.1 eV lower in 8 of 28 repeated cases (by up to 1.19 eV), and to another sort of outcome in 3. On bare oxides alone, it found a lower one in 4 of 7. "}], "members": [{"member": "GaF₃(01-12) at its fivefold site", "note": "F* + SiHCl(CH₃)₂ → H* + SiFCl(CH₃)₂.", "r²SCAN+rVV10": -0.09, "HSE06-D3(BJ)": -0.07, "rev-vdW-DF2": -0.2, "RPBE": -0.12, "ωB97M-V": -0.13}, {"member": "HfF₄(100)", "note": "F* + SiHCl(CH₃)₂ → H* + SiFCl(CH₃)₂. The surface after is in the lowest form that was found with the ligand on that atom, and not the path's own.", "r²SCAN+rVV10": 0.82, "rev-vdW-DF2": 0.81, "RPBE": 0.8, "HSE06-D3(BJ)": 0.77, "ωB97M-V": 0.75}, {"member": "InF₃(01-12)", "note": "F* + SiHCl(CH₃)₂ → H* + SiFCl(CH₃)₂. The surface after is in the lowest form that was found with the ligand on that atom, and not the path's own. In that form, 1 H lies under the surface, and no way there was calculated. So that state's energy isn't that of binding on top. Its own record lists a doubt.", "r²SCAN+rVV10": -0.21, "rev-vdW-DF2": -0.38, "RPBE": -0.48, "HSE06-D3(BJ)": -0.33, "ωB97M-V": -0.23}, {"member": "LaF₃(0001)", "note": "F* + SiHCl(CH₃)₂ → H* + SiFCl(CH₃)₂. The surface after is in the lowest form that was found with the ligand on that atom, and not the path's own. In that form, 1 H lies under the surface, and no way there was calculated. So that state's energy isn't that of binding on top. Its own record lists a doubt.", "r²SCAN+rVV10": 0.83, "rev-vdW-DF2": 0.78, "RPBE": 0.58, "HSE06-D3(BJ)": 0.73, "ωB97M-V": 0.86}, {"member": "LiF(100)", "note": "F* + SiHCl(CH₃)₂ → H* + SiFCl(CH₃)₂. The surface after is in the lowest form that was found with the ligand on that atom, and not the path's own. Its own record lists a doubt.", "r²SCAN+rVV10": 1.2, "rev-vdW-DF2": 1.19, "RPBE": 1.15, "HSE06-D3(BJ)": 1.16, "ωB97M-V": 1.14}, {"member": "MgF₂(110)", "note": "F* + SiHCl(CH₃)₂ → H* + SiFCl(CH₃)₂. Once the gas had left, the ligand moved to another atom. A first search with the ligand held on the reacting atom put it 0.2 eV higher in r²SCAN+rVV10. Its own record lists a doubt.", "r²SCAN+rVV10": 0.96, "HSE06-D3(BJ)": 0.93, "rev-vdW-DF2": 0.91, "RPBE": 0.86, "ωB97M-V": 0.92}, {"member": "ZnF₂(110)", "note": "F* + SiHCl(CH₃)₂ → H* + SiFCl(CH₃)₂. The surface after is in the lowest form that was found with the ligand on that atom, and not the path's own. In that form, 1 H lies under the surface, and no way there was calculated. So that state's energy isn't that of binding on top. r²SCAN+rVV10 chose that product, and in RPBE the path's own is lower. Its own record lists a doubt.", "r²SCAN+rVV10": -0.09, "rev-vdW-DF2": -0.21, "RPBE": -0.27, "HSE06-D3(BJ)": -0.12, "ωB97M-V": -0.06}, {"member": "amorphous AlOF", "note": "F* + SiHCl(CH₃)₂ → H* + SiFCl(CH₃)₂. The surfaces before and after are each in the lowest form that was found with the ligand on that atom, and not the path's own. Any moves count from a rebuilt surface, 0.21 eV below the prepared one in r²SCAN+rVV10, in which the Al atom has 4 F and 2 O as neighbours. An O and an F have also traded sites about 5 Å from that atom, which gives 0.05 eV of that gain. Its own record lists a doubt.", "r²SCAN+rVV10": 0.5, "rev-vdW-DF2": 0.42, "RPBE": 0.41, "HSE06-D3(BJ)": 0.47, "ωB97M-V": 0.44}, {"member": "amorphous Al₂O₃ with 7.2 F per nm²", "note": "F* + SiHCl(CH₃)₂ → H* + SiFCl(CH₃)₂. It's on the prepared surface, which can rebuild to a lower form. Its own record lists a doubt.", "r²SCAN+rVV10": 0.35, "HSE06-D3(BJ)": 0.35, "rev-vdW-DF2": 0.31, "RPBE": 0.35, "ωB97M-V": 0.31}, {"member": "amorphous HfF₄", "note": "F* + SiHCl(CH₃)₂ → H* + SiFCl(CH₃)₂. The surface after is in the lowest form that was found with the ligand on that atom, and not the path's own. In that form, 1 H lies under the surface, and no way there was calculated. So that state's energy isn't that of binding on top. Its own record lists a doubt.", "r²SCAN+rVV10": 0.52, "rev-vdW-DF2": 0.44, "RPBE": 0.31, "HSE06-D3(BJ)": 0.42, "ωB97M-V": 0.52}, {"member": "amorphous HfO₂ with 6.7 F per nm²", "note": "F* + SiHCl(CH₃)₂ → H* + SiFCl(CH₃)₂. The whole face can rebuild to a lower form. The surfaces before and after are each in the lowest form that was found with the ligand on that atom, and not the path's own. In that form, 1 H lies under the surface, and no way there was calculated. So that state's energy isn't that of binding on top. Any moves count from a rebuilt surface, 0.21 eV below the prepared one in r²SCAN+rVV10, in which the Hf atom has 5 F and 1 O as neighbours. An O and an F beside that atom have traded sites. Its own record lists a doubt.", "r²SCAN+rVV10": 0.76, "rev-vdW-DF2": 0.67, "RPBE": 0.51, "HSE06-D3(BJ)": 0.63, "ωB97M-V": 0.74}, {"member": "amorphous SiO₂ with 4.1 F per nm²", "note": "F* + SiHCl(CH₃)₂ → H* + SiFCl(CH₃)₂. It's on the prepared surface, which can rebuild to a lower form. Its own record lists a doubt.", "r²SCAN+rVV10": -0.01, "CCSD(T) on a cluster": 0.01, "HSE06-D3(BJ)": -0.01, "rev-vdW-DF2": -0.06, "RPBE": -0.06, "ωB97M-V": -0.03}, {"member": "fluorinated bixbyite In₂O₃(111), with 3.4 F per nm²", "note": "F* + SiHCl(CH₃)₂ → H* + SiFCl(CH₃)₂. Its own record lists a doubt. ", "r²SCAN+rVV10": 0.19, "HSE06-D3(BJ)": 0.11, "rev-vdW-DF2": 0.08, "RPBE": 0.04, "ωB97M-V": 0.21}, {"member": "fluorinated monoclinic HfO₂(-111), with 18.3 F per nm²", "note": "F* + SiHCl(CH₃)₂ → H* + SiFCl(CH₃)₂. It's on the prepared surface, which can rebuild to a lower form. The surface after is in the lowest form that was found with the ligand on that atom, and not the path's own. Its own record lists a doubt.", "r²SCAN+rVV10": 0.44, "rev-vdW-DF2": 0.29, "RPBE": 0.01, "HSE06-D3(BJ)": 0.24, "ωB97M-V": 0.45}, {"member": "fluorinated monoclinic ZrO₂(-111), with 18.0 F per nm²", "note": "F* + SiHCl(CH₃)₂ → H* + SiFCl(CH₃)₂. It's on the prepared surface, which can rebuild to a lower form. The surface after is in the lowest form that was found with the ligand on that atom, and not the path's own. Its own record lists a doubt.", "r²SCAN+rVV10": 0.46, "rev-vdW-DF2": 0.32, "RPBE": 0.04, "HSE06-D3(BJ)": 0.26, "ωB97M-V": 0.47}, {"member": "fluorinated wurtzite ZnO(10-10), with 11.9 F per nm²", "note": "F* + SiHCl(CH₃)₂ → H* + SiFCl(CH₃)₂. It's on the prepared surface, which can rebuild to a lower form. The surface after is in the lowest form that was found with the ligand on that atom, and not the path's own. In that form the metal atom has moved by 4.3 Å, and the value includes that. In that form, 1 of the surface's own O has changed site. That state's energy includes this, on which the methods can differ much. Its own record lists a doubt.", "r²SCAN+rVV10": -0.63, "rev-vdW-DF2": -0.61, "RPBE": -0.73, "HSE06-D3(BJ)": -0.59, "ωB97M-V": -0.56}, {"member": "fluorinated α-Al₂O₃(0001), with 10.2 F per nm²", "note": "F* + SiHCl(CH₃)₂ → H* + SiFCl(CH₃)₂. It's on the prepared surface, which can rebuild to a lower form. Its own record lists a doubt.", "r²SCAN+rVV10": 0.26, "HSE06-D3(BJ)": 0.27, "rev-vdW-DF2": 0.22, "RPBE": 0.27, "ωB97M-V": 0.22}, {"member": "fluorinated α-Al₂O₃(0001), with 15.3 F per nm²", "note": "F* + SiHCl(CH₃)₂ → H* + SiFCl(CH₃)₂. Its own record lists a doubt.", "r²SCAN+rVV10": 0.74, "HSE06-D3(BJ)": 0.65, "rev-vdW-DF2": 0.62, "RPBE": 0.46, "ωB97M-V": 0.72}, {"member": "fluorinated β-Ga₂O₃(010), with 11.6 F per nm²", "note": "F* + SiHCl(CH₃)₂ → H* + SiFCl(CH₃)₂. It's on the prepared surface, which can rebuild to a lower form. The surface after is in the lowest form that was found with the ligand on that atom, and not the path's own. In that form, 2 of the surface's own F have gone to new sites, and that state's energy includes this, on which the methods can differ much.", "r²SCAN+rVV10": -0.57, "rev-vdW-DF2": -0.77, "RPBE": -1.07, "HSE06-D3(BJ)": -0.78, "ωB97M-V": -0.57}, {"member": "α-AlF₃(01-12) at its fivefold site", "note": "F* + SiHCl(CH₃)₂ → H* + SiFCl(CH₃)₂. The surface after is in the lowest form that was found with the ligand on that atom, and not the path's own. Its own record lists a doubt. ", "r²SCAN+rVV10": 0.92, "rev-vdW-DF2": 0.77, "RPBE": 0.62, "HSE06-D3(BJ)": 0.83, "ωB97M-V": 0.89}, {"member": "α-AlF₃(01-12) at its sixfold site", "note": "F* + SiHCl(CH₃)₂ → H* + SiFCl(CH₃)₂. Its own record lists a doubt.", "r²SCAN+rVV10": 0.5, "HSE06-D3(BJ)": 0.49, "rev-vdW-DF2": 0.44, "RPBE": 0.44, "ωB97M-V": 0.46}, {"member": "α-AlF₃(01-12) with one added AlF₃ unit", "note": "F* + SiHCl(CH₃)₂ → H* + SiFCl(CH₃)₂. Its own record lists a doubt.", "r²SCAN+rVV10": 0.28, "HSE06-D3(BJ)": 0.28, "rev-vdW-DF2": 0.23, "RPBE": 0.26, "ωB97M-V": 0.24}, {"member": "α-cristobalite SiO₂(101) with 4.9 F per nm²", "note": "F* + SiHCl(CH₃)₂ → H* + SiFCl(CH₃)₂.", "r²SCAN+rVV10": -0.01, "CCSD(T) on a cluster": 0.01, "HSE06-D3(BJ)": -0.01, "rev-vdW-DF2": -0.06, "RPBE": -0.06, "ωB97M-V": -0.03}, {"member": "β-ZrF₄(100)", "note": "F* + SiHCl(CH₃)₂ → H* + SiFCl(CH₃)₂. The surface after is in the lowest form that was found with the ligand on that atom, and not the path's own. In that form, 1 H lies under the surface, and no way there was calculated. So that state's energy isn't that of binding on top. Its own record lists a doubt.", "r²SCAN+rVV10": 0.83, "rev-vdW-DF2": 0.75, "RPBE": 0.63, "HSE06-D3(BJ)": 0.76, "ωB97M-V": 0.84}], "agreement": {"margin": 0.03, "all methods but RPBE and CCSD(T) on a cluster": {"on_each_member's_sign": {"agree": 22, "disagree": 0, "too_close_to_tell": 2}, "on_each_pair's_order": {"agree": 244, "disagree": 10, "too_close_to_tell": 22}}, "all methods": {"on_each_member's_sign": {"agree": 21, "disagree": 0, "too_close_to_tell": 3}, "on_each_pair's_order": {"agree": 240, "disagree": 14, "too_close_to_tell": 22}}, "HSE06-D3(BJ) against r²SCAN+rVV10": {"on_each_member's_sign": {"agree": 22, "disagree": 0, "too_close_to_tell": 2}, "on_each_pair's_order": {"agree": 258, "disagree": 4, "too_close_to_tell": 14}, "mean_difference": -0.0629, "mean_absolute_difference_as_percent_of_the_mean_size": 13.6, "mean_absolute_difference_in_changes_between_members_as_percent_of_their_mean_size": 14.6}, "rev-vdW-DF2 against r²SCAN+rVV10": {"on_each_member's_sign": {"agree": 22, "disagree": 0, "too_close_to_tell": 2}, "on_each_pair's_order": {"agree": 259, "disagree": 2, "too_close_to_tell": 15}, "mean_difference": -0.0829, "mean_absolute_difference_as_percent_of_the_mean_size": 16.7, "mean_absolute_difference_in_changes_between_members_as_percent_of_their_mean_size": 11.4}, "ωB97M-V against r²SCAN+rVV10": {"on_each_member's_sign": {"agree": 22, "disagree": 0, "too_close_to_tell": 2}, "on_each_pair's_order": {"agree": 252, "disagree": 0, "too_close_to_tell": 24}, "mean_difference": -0.0158, "mean_absolute_difference_as_percent_of_the_mean_size": 6.1, "mean_absolute_difference_in_changes_between_members_as_percent_of_their_mean_size": 6.9}, "RPBE against r²SCAN+rVV10": {"on_each_member's_sign": {"agree": 21, "disagree": 0, "too_close_to_tell": 3}, "on_each_pair's_order": {"agree": 252, "disagree": 9, "too_close_to_tell": 15}, "mean_difference": -0.167, "mean_absolute_difference_as_percent_of_the_mean_size": 33.0, "mean_absolute_difference_in_changes_between_members_as_percent_of_their_mean_size": 29.9}, "CCSD(T) on a cluster against r²SCAN+rVV10": {"on_each_member's_sign": {"agree": 0, "disagree": 0, "too_close_to_tell": 2}, "on_each_pair's_order": {"agree": 0, "disagree": 0, "too_close_to_tell": 1}, "mean_difference": 0.02, "mean_absolute_difference_as_percent_of_the_mean_size": null, "mean_absolute_difference_in_changes_between_members_as_percent_of_their_mean_size": null}}}]}